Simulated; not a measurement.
{"formula": "CaLaNiO4", "space_group": "I4mm", "property": "optical response and colour of a metal", "method": {"name": "r²SCAN+U (U = 2.4 eV on Ni)", "program": "dft", "known_error": "In our tests on 21 metals, its reflectance near 633 nm missed the measured one by 4 percentage points in the median, but by 19 to 28 in copper, TiN and AuAl₂, and in an earlier test by 38 in VN."}, "notes": ["The spectrum is that of independent particles, without local fields or spin–orbit coupling. The free electrons' damping isn't calculated, but taken as 0.1 eV. The transitions between bands are smeared by 0.1 eV, and their lifetimes, which would smooth peaks and dips, are left out.", "A reflectance is a flat surface's at normal incidence, and the colour is that of its mirror reflection in daylight. They and ε are means over polarisations. The film is free-standing and has that mean ε, and the sunlight is AM1.5G. The sphere is far smaller than the wavelength, and a value for a range is a mean over photon energy. The dip is the lowest clear local minimum from 390 to 750 nm, and its place is only rough.", "These are the figures of the magnetic order that is given, and can change much with that order. The plasma energy and colour can be far off if the moments are false. r²SCAN+U misplaces the f levels of La, so the transitions from or to them are unreliable.", "The lowest plasmon is taken as the first energy at which ε₁ rises through zero with an ε₂ under 2, or under 5 if that zero is sharp. The strongest peak of energy loss can lie far higher.", "The remaining notes are on the crystal's structure and ground state.", "r²SCAN+U can choose the wrong magnetic order, or give one to a crystal that really has none."], "caution": "The crystal's structure or ground state is in some doubt; see the notes after the results.", "values": {"unscreened_plasma_energy_of_free_electrons_eV": 2.1, "least_unscreened_plasma_energy_over_polarisations_eV": 0.73, "polarisation_of_plasmon_and_onset": "across c", "lowest_plasmon_eV": 1.73, "interband_onset_eV": null, "width_of_clear_window_above_plasmon_eV": 0.0, "reflectance_percent": {"450 nm": 11, "550 nm": 10, "633 nm": 12, "650 nm": 13}, "permittivity_at_633_nm": {"ε1": 2.4, "ε2": 2.8}, "dip_in_reflectance": {"wavelength_nm": 570, "reflectance_percent": 9}, "interband_ε2": {"0.5 eV": 4.8, "0.75 eV": 4.2, "1 eV": 4.0, "1.25 eV": 6.0, "1.5 eV": 3.3, "2 eV": 2.5, "3 eV": 1.5, "5 eV": 0.87}, "colour_CIELAB": {"L*": 39, "a*": 1, "b*": -4, "C*": 4}, "sunlight_absorbed_by_an_opaque_piece_percent": 75, "daylight_through_a_10_nm_film_percent": 82, "width_of_hyperbolic_range_eV": 0.3, "absorption_of_a_small_sphere_in_water_um2_per_um3": {"400 to 700 nm": 7.9, "700 to 1350 nm": 16}, "mean_interband_ε2_from_800_to_2500_nm": 4.5}, "structure": {"cell": {"a": 3.784, "c": 12.099}, "sites": [["Ca", "2a", 0, 0, 0], ["La", "2a", 0, 0, 0.2792], ["Ni", "2a", 0, 0, 0.6318], ["O", "2a", 0, 0, 0.469], ["O", "2a", 0, 0, 0.8058], ["O", "4b", 0, 0.5, 0.1365]], "relaxed_in": "r²SCAN+U (U = 2.4 eV on Ni)", "starting_structure": "a calculated one from the Alexandria database"}, "ground_state": {"method": "r²SCAN+U", "program": "dft", "energy_above_hull_meV_per_atom": 38, "magnetic_order": "ferromagnetic", "kind_of_order_is_decided_in_this_method": false}, "notes_on_the_results": {"notes": ["The free electrons' plasma energy is 2.10 eV (2.5 across c and 0.7 along c). The plasmon is given for light polarised across c, where the crystal conducts best. That polarisation's ε₁ first rises through zero at 1.10 eV, but with an ε₂ of 6.4 that is too damped to count as a plasmon. The lowest zero that is sharp, or has little loss, is the plasmon at 1.73 eV. By axis, the lowest plasmons are: 1.73 eV (a zero at 1.10 eV is too damped) across c and none under 8 eV (a zero at 0.24 eV is too damped) along c.", "Up to 8 eV, the mean ε₂ of the transitions between bands has local peaks of 6.0 at 1.2 eV, 3.5 at 3.3 eV and 5.1 at 6.0 eV. For light polarised across c, the ε₂ of the transitions between bands is already over 1 at 0.3 eV, the lowest energy that is looked at, so no onset is given. But it falls under 1 higher up. Counting only energies below 5 eV, it stays there longest from 3.69 eV, and that stretch ends at 5.44 eV. It is over 1 at the plasmon, so no clear window, in which it would stay under 1, opens there.", "At 633 nm, by axis, ε is 1.5 + 0.92i across c and 4.3 + 6.5i along c. Depending on the polarisation, it reflects 4% across c and 28% along c, a contrast of 24 points.", "Between 0.5 and 5 eV, a small sphere of it in water absorbs with its most prominent peak at 1.48 eV, where its cross-section for each volume is 28 μm² per μm³ and ε is −1.9 + 3.2i for the polarisation that absorbs most. The sphere's plasmon needs ε₁ near −3.5 and a small ε₂.", "From 0.3 eV, the lowest energy that is looked at, to 0.60 eV the crystal is hyperbolic: ε₁ is negative for one polarisation and positive for another, and in both larger in size than ε₂. The loss matters least at 0.33 eV, where ε is −43 + 23i across c and 3.2 + 1.7i along c. Its upper end is set by the negative ε₁, and just beyond it ε is −9.4 + 9.4i across c.", "The remaining notes are on the crystal's structure and ground state.", "The magnetic order is undecided, since the lowest states are too close to rank with confidence.", "The Ni ions lie on a symmetry axis and, by a rough count from the net moment, may have their d level partly filled, and no run started from a Jahn–Teller distortion that alternates from ion to ion. So r²SCAN+U could have missed a gap that needs such a distortion, or an order of the orbitals or charges.", "The crystal comes out as a metal with its U, which suits insulators: a U favours moments, and an order of charges or orbitals that would open a gap can be missed."]}, "run_times": {"this_property": ["r²SCAN+U single point with independent-particle optics (7 atoms, 972 k-points, 486-point k-mesh for the optics, 84 bands, k·p interpolation between the k-points, spin-polarised): 92 s on 4 vCPUs (AMD EPYC)."]}}